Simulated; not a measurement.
{"formula": "NiCuZn4", "space_group": "C2/m", "property": "Bader charges", "method": {"name": "r²SCAN, with Bader's analysis of the density", "program": "our DFT code", "known_error": "In our tests on over 100 crystals, our DFT code's and VASP's mean charges of an element differed by 0.01 e in the median, and by about 0.3 e at most, in perchlorates, where our DFT code's match a calculation with all the electrons."}, "notes": ["A Bader charge is not an oxidation state: in a salt it's usually smaller, and in an alloy it also counts how the atoms share the space.", "Our own script averages the atoms' charges, and gives any maximum of the density on a bond between two like atoms of a non-metal or metalloid to those atoms.", "Electrons between the atoms, as in an electride, count as an atom's unless the density has a maximum there."], "caution": "The crystal's structure or ground state is in some doubt; see the notes after the results.", "structure": {"cell": {"a": 9.166, "b": 2.979, "c": 5.853, "beta": 108.69}, "sites": [["Ni", "2a", 0, 0, 0], ["Cu", "2c", 0, 0, 0.5], ["Zn", "4i", 0.3393, 0, 0.6763], ["Zn", "4i", 0.3422, 0, 0.1645]], "relaxed_in": "r²SCAN", "starting_structure": "a calculated one from the Alexandria database"}, "values": {"mean_charges_e": {"Ni": -0.31, "Cu": -0.18, "Zn": 0.12}, "mean_basin_volumes_Å3": {"Ni": 12.6, "Cu": 12.8, "Zn": 12.6}}, "ground_state": {"method": "r²SCAN", "program": "our DFT code", "energy_above_hull_meV_per_atom": 47, "magnetic_order": "none"}, "notes_on_the_results": {"notes": ["The remaining notes are on the crystal's structure and ground state.", "The crystal's relaxation moved far from the starting structure."]}, "run_times": {"this_property": ["Our DFT code, r²SCAN single point with Bader charges (6 atoms, 1,152 k-points): 44 s on 4 vCPUs (AMD EPYC)."]}}